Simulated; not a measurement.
{"formula": "MnPt5Ge", "space_group": "P4/mmm", "property": "magnetic ground state among collinear orders", "method": {"name": "r²SCAN", "program": "dft", "known_error": "On metals of V to Ni other than oxides and halides in our tests, it told rightly whether a magnet has a net moment or is an antiferromagnet in 82 of 96, made strong magnets' net moments 14% too large on average, and gave moments to 13 of 22 that have no magnetic order. Its competing phases and elements may have used any of our builds. Put on one zero, their energies agreed within 0.13 meV per atom in nine of ten, but about one magnetic run in fifty ended in another state."}, "notes": ["The moments are spins alone, and a site's is that within a sphere whose radius is about 0.4 of its atom's shortest bond.", "A label such as Pt1 counts that element's sites, in the structure's order.", "The values with spin–orbit coupling rest on a further run, with no atom moved and the spins started along c. All the others leave it out.", "The polarisation is averaged over about 0.1 eV.", "Moments that are too large can reverse the polarisation's sign, as they do in iron.", "In our tests r²SCAN made most magnetic metals' net moments too large, a few by over half. A weak moment can be several times too large, and even a large one may not be real."], "caution": "Some of these results are doubtful; see the notes after them.", "values": {"magnetic_order": "ferromagnetic", "kind_of_order_is_decided_in_this_method": true, "net_moment_μB_per_formula_unit": 4.38, "magnetisation_T": 0.46, "site_moments_μB": {"Mn": 4.1, "Pt1": 0.13, "Pt2": 0.07, "Ge": -0.04}, "spin_polarisation_at_fermi_level_percent": 12, "with_spin_orbit": {"sizes_of_spin_moments_μB": {"Mn": 4.09}, "net_spin_moment_μB_per_formula_unit": 4.36}, "without_it_on_the_same_k_points": {"sizes_of_spin_moments_μB": {"Mn": 4.1}, "net_spin_moment_μB_per_formula_unit": 4.36}, "list_of_orders": [{"order": "parallel spins", "energy_meV_per_magnetic_atom": 0}, {"order": "spins opposed in none of the Mn–Mn pairs at 3.92 Å and half at 7.15 Å", "energy_meV_per_magnetic_atom": 28}, {"order": "spins opposed in half of the Mn–Mn pairs at 3.92 Å and all at 7.15 Å", "energy_meV_per_magnetic_atom": 55}, {"order": "spins opposed in none of the Mn–Mn pairs at 3.92 Å and all at 7.15 Å", "energy_meV_per_magnetic_atom": 55}, {"order": "spins opposed in all of the Mn–Mn pairs at 3.92 Å and none at 7.15 Å", "energy_meV_per_magnetic_atom": 105}]}, "structure": {"cell": {"a": 3.921, "c": 7.151}, "sites": [["Mn", "1a", 0, 0, 0], ["Pt", "1c", 0.5, 0.5, 0], ["Pt", "4i", 0, 0.5, 0.2776], ["Ge", "1d", 0.5, 0.5, 0.5]], "relaxed_in": "r²SCAN", "starting_structure": "a calculated one, made by putting other elements into a structure from the Materials Project or the Crystallography Open Database and relaxing it with the learned potential PET-OMat"}, "ground_state": {"method": "r²SCAN", "program": "dft", "energy_above_hull_meV_per_atom": 0}, "notes_on_the_results": {"notes": ["By their coarse meshes of k-points, the list's energies can be several meV off.", "This is the lowest state found from seven collinear starts. The list's distances and energies, per Mn, are from rougher runs with fewer k-points, on the structure relaxed from parallel spins. With the two compared states relaxed and with the full k-points, the best other state of short period (spins opposed in none of the pairs at 3.92 Å and all at 7.15 Å) lies 51 meV per Mn higher. An order that turns over less often, as with two layers up and two down, or unevenly, as with one spin in four, lies closer to parallel spins, at +27 meV per Mn with the full k-points, but isn't counted as the best other state. The list leaves out further states, from +67 up."]}}